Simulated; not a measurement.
{"formula": "KZnPO4", "space_group": "Pna2_1", "property": "band gap under pressure", "method": {"name": "r²SCAN, from cells of slightly less and more volume with the shape and atoms relaxed, at 0 K", "program": "dft", "known_error": "In our tests of r²SCAN on nine mostly stiff crystals without moments, the gap's dE/d ln V was on average 1.0 eV from the measured one and its dE/dP 7 meV per GPa, though a soft crystal's error per GPa can be many times that."}, "notes": ["The remaining notes are on the crystal's structure and ground state.", "A real form can lie above another if it is made at high pressure or temperature. DFT can also misrank two forms, as r²SCAN puts rutile above anatase, and hcp Co above bcc.", "The gap in r²SCAN is typically 20 to 30% too narrow, by our tests."], "caution": "Some of these results are doubtful; see the notes after them.", "structure": {"cell": {"a": 8.513, "b": 8.991, "c": 5.305}, "sites": [["K", "4a", 0.0029, 0.236, 0], ["Zn", "4a", 0.1965, 0.5845, 0.0092], ["P", "4a", 0.2087, 0.4238, 0.506], ["O", "4a", 0.0303, 0.4214, 0.48], ["O", "4a", 0.2178, 0.9366, 0.7398], ["O", "4a", 0.235, 0.7815, 0.1404], ["O", "4a", 0.2375, 0.0592, 0.1637]], "relaxed_in": "r²SCAN", "starting_structure": "a calculated one from the Materials Project"}, "values": {"gap_slope_with_pressure_meV_per_GPa": 76.8, "gap_slope_with_log_volume_eV": -3.01, "least_direct_gap_slope_with_log_volume_eV": -3.12, "hydrostatic_bulk_modulus_GPa": 39.2}, "ground_state": {"method": "r²SCAN", "program": "dft", "energy_above_hull_meV_per_atom": 10, "band_gap_eV": 4.77, "magnetic_order": "none"}, "notes_on_the_results": {"notes": ["With 2% less and more volume (steps of 0.02 in ln V), and the shape and atoms relaxed, the pressure changes by +0.84 and −0.73 GPa, which is a bulk modulus of 39.2 GPa. Each 1% of volume changes a by 0.67%, b by 0.28% and c by 0.05%.", "The r²SCAN gap changes by +61 meV when squeezed and by −59 meV when stretched, so dE/d ln V is −3.01 eV and dE/dP is 76.8 meV per GPa.", "The least direct gap changes by +63 meV when squeezed and by −62 meV when stretched, so its dE/d ln V is −3.12 eV and its dE/dP is 79.7 meV per GPa.", "A small strain leads to a lower energy, so the structure may be unstable, and these results are for it with its symmetry kept.", "The remaining notes are on the crystal's structure and ground state.", "The crystal lies 10 meV per atom above another structure of this formula, one from the Materials Project in space group P6_3."]}, "run_times": {"this_property": ["r²SCAN relaxation in a fixed cell, 8 runs (28 atoms, 90 k-points): from 22 s (2 steps) to 38 s (5 steps) on 16 vCPUs (AMD EPYC), summing to 4.2 min.", "r²SCAN single point with band energies, 3 runs (28 atoms, 24 k-points, bands at 48 k-points): 16 to 18 s each on 16 vCPUs (AMD EPYC), summing to 52 s.", "Together these used 80 vCPU-minutes."]}}